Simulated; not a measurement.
{"formula": "Ba2CePtO6", "space_group": "Fm-3m", "property": "surface energy and band edges", "of": {"face": "(1 1 1)", "termination": "half a plane of Pt, with BaO3 at 1.18 Å beneath it as cut"}, "method": {"name": "r²SCAN on a slab, with HSE06 for the band edges that are marked so", "program": "dft", "known_error": "In our tests on ten faces, ionisation energies were on average 0.4 eV off in HSE06 and 0.8 in r²SCAN, and up to 1.1 and 1.7 too low (MgO), and seven faces' affinities 0.3 and 0.4 eV off on average, and up to 0.9 and 1.2; the surface energy is untested."}, "notes": ["The band edges are the crystal's own, and leave out the face's states in the gap.", "The cut leaves half of one plane on each side, and a face that ends in a whole plane can have very different values.", "The cut breaks 19.5 Ba–O (2.98 Å) and 9.7 Pt–O (2.01 Å) bonds per nm², for the two new faces together.", "The slab is bare and stoichiometric. A learned potential (PET-OMat) chose its cut and starting positions, from which r²SCAN relaxed it, with its middle held. A reconstruction may have been missed.", "The remaining notes are on the crystal's structure and ground state.", "In our tests on compounds of Rh, Ir, Pd, Pt or Au with oxygen or a halogen, the gap in r²SCAN was typically 30 to 50% narrower than HSE06's, which may itself be too wide.", "With spin–orbit coupling a gap in r²SCAN is usually too narrow, so it needn't be nearer the real one than the gap without."], "structure": {"cell": {"a": 8.437}, "sites": [["Ba", "8c", 0.25, 0.25, 0.25], ["Ce", "4a", 0, 0, 0], ["Pt", "4b", 0.5, 0.5, 0.5], ["O", "24e", 0.2615, 0, 0]], "relaxed_in": "r²SCAN", "starting_structure": "a measured one from the Crystallography Open Database", "slab": {"atoms": 100, "thickness_A": 24.4, "surface_cell": {"a": 5.97, "b": 10.33, "gamma": 90.0}}}, "values": {"surface_energy_J_per_m2": 1.68, "ionisation_energy_eV": 4.57, "electron_affinity_eV": 2.94, "ionisation_energy_hse06_eV": 5.35, "electron_affinity_hse06_eV": 2.19, "gap_at_face_eV": 0.87, "empty_surface_states_below_conduction_bottom_eV": 0.76, "tensile_surface_stress_averaged_over_directions_N_per_m": -1.3, "outer_atoms_move_out_from_slab_middle_A": {"Pt": -0.51}}, "ground_state": {"method": "r²SCAN", "program": "dft", "energy_above_hull_meV_per_atom": 0, "magnetic_order": "none"}, "notes_on_the_results": {"notes": ["The values leave out spin–orbit coupling, which takes the crystal's gap from 1.63 to 1.38 eV, and can move both band edges."]}, "run_times": {"this_property": ["The learned potential PET-OMat, first guess at the structure, which DFT may not use (10 atoms): 12 s on 4 vCPUs (AMD EPYC).", "The learned potential PET-OMat, screening and relaxations of candidate slabs, 3 runs (at most 128 atoms): from 64 s (1 face) to 6.5 min (7 faces) on 16 vCPUs (AMD EPYC), summing to 8.9 min.", "r²SCAN single point, 8 runs (cell with vacuum): from 11 s (50 atoms, 25 k-points) to 80 s (40 atoms, 70 k-points) on 16 vCPUs, summing to 5.3 min.", "r²SCAN single point, 8 runs: from 14 s (10 atoms, 96 k-points) to 3.9 min (10 atoms, 1,540 k-points) on 4 vCPUs (Intel Xeon), summing to 9.6 min.", "r²SCAN relaxation in a fixed cell, 7 runs (cell with vacuum): from 15 s (40 atoms, 6 k-points, 8 steps) to 92 s (60 atoms, 35 k-points, 7 steps) on 16 vCPUs, summing to 5.2 min.", "r²SCAN single point with band energies, 2 runs (cell with vacuum): 45 s (50 atoms, 25 k-points, bands at 17 k-points) and 2.1 min (100 atoms, 15 k-points, bands at 18 k-points) on 16 vCPUs (Intel Xeon).", "r²SCAN single point with band energies (10 atoms, 4×4×4 k-mesh, bands at 1 k-point): 8 s on 4 vCPUs (Intel Xeon).", "HSE06 single point with band energies (10 atoms, 4×4×4 k-mesh, bands at 1 k-point): 27 s on 16 vCPUs (AMD EPYC).", "HSE06 single point, 3 runs (cell with vacuum): from 3.1 min (30 atoms, 9 k-points) to 18 min (60 atoms, 6 k-points) on 16 vCPUs, summing to 31 min.", "Together these used 15 vCPU-hours.", "These runs were for 3 cuts of its faces together."]}}